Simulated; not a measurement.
{"formula": "MgCu2In2", "space_group": "P-3m1", "property": "optical response and colour of a metal", "method": {"name": "r²SCAN", "program": "dft", "known_error": "In our tests on 21 metals, its reflectance near 633 nm missed the measured one by 4 percentage points in the median, but by 19 to 28 in copper, TiN and AuAl₂, and in an earlier test by 38 in VN."}, "notes": ["The spectrum is that of independent particles, without local fields or spin–orbit coupling. The free electrons' damping isn't calculated, but taken as 0.1 eV. The transitions between bands are smeared by 0.1 eV, and their lifetimes, which would smooth peaks and dips, are left out.", "A reflectance is a flat surface's at normal incidence, and the colour is that of its mirror reflection in daylight. They and ε are means over polarisations. The film is free-standing and has that mean ε, and the sunlight is AM1.5G. The sphere is far smaller than the wavelength, and a value for a range is a mean over photon energy.", "r²SCAN puts the filled d bands of Cu too high, so any transitions from them begin too low, in a true metal by some tenths of an eV.", "The lowest plasmon is taken as the first energy at which ε₁ rises through zero with an ε₂ under 2, or under 5 if that zero is sharp. The strongest peak of energy loss can lie far higher. Over 8 eV ε₁ often grazes zero, so the plasmon can be many eV wide, and another zero could have counted. Its energy hasn't been tested against measurement."], "caution": "The crystal's structure or ground state is in some doubt; see the notes after the results.", "values": {"unscreened_plasma_energy_of_free_electrons_eV": 5.91, "least_unscreened_plasma_energy_over_polarisations_eV": 5.62, "polarisation_of_plasmon_and_onset": "along c", "lowest_plasmon_eV": 12.37, "interband_onset_eV": null, "reflectance_percent": {"450 nm": 71, "550 nm": 65, "633 nm": 57, "650 nm": 56}, "permittivity_at_633_nm": {"ε1": 16, "ε2": 33}, "interband_ε2": {"0.5 eV": 24, "0.75 eV": 8.6, "1 eV": 6.7, "1.25 eV": 12, "1.5 eV": 19, "2 eV": 35, "3 eV": 18, "5 eV": 4.2}, "colour_CIELAB": {"L*": 84, "a*": -3, "b*": -6, "C*": 6}, "sunlight_absorbed_by_an_opaque_piece_percent": 38, "daylight_through_a_10_nm_film_percent": 9, "width_of_hyperbolic_range_eV": 0.0, "absorption_of_a_small_sphere_in_water_um2_per_um3": {"400 to 700 nm": 7.0, "700 to 1350 nm": 6.1}, "mean_interband_ε2_from_800_to_2500_nm": 12}, "structure": {"cell": {"a": 4.49, "c": 5.225}, "sites": [["Mg", "1a", 0, 0, 0], ["Cu", "2d", "1/3", "2/3", 0.142], ["In", "2d", "1/3", "2/3", 0.648]], "relaxed_in": "r²SCAN", "starting_structure": "a guess, made by putting other elements into another crystal's structure, and relaxing or resizing it with learned potentials"}, "ground_state": {"method": "r²SCAN", "program": "dft", "energy_above_hull_meV_per_atom": 0, "magnetic_order": "none"}, "notes_on_the_results": {"notes": ["The free electrons' plasma energy is 5.91 eV (5.6 across c and 6.5 along c). The plasmon is given for light polarised along c, where the crystal conducts best. That polarisation's ε₁ first rises through zero at 1.12 eV, but with an ε₂ of 10 that is too damped to count as a plasmon. The lowest zero that is sharp, or has little loss, is the plasmon at 12.37 eV.", "Up to 8 eV, the mean ε₂ of the transitions between bands has a local peak of 43 at 2.2 eV. For light polarised along c, the ε₂ of the transitions between bands is already over 1 at 0.3 eV, the lowest energy that is looked at, so no onset is given. A clear window, in which it stays under 1 just above the plasmon, is looked for only where the plasmon lies under 5 eV.", "At 633 nm, by axis, ε is 21 + 26i across c and 6.3 + 47i along c. Depending on the polarisation, it reflects 53% across c and 65% along c, a contrast of 12 points.", "Between 0.5 and 5 eV, a small sphere of it in water absorbs with its most prominent peak at 1.09 eV, where its cross-section for each volume is 12 μm² per μm³ and ε is −4.0 + 9.1i for the polarisation that absorbs most. By 5 eV that cross-section has risen further, to 109. The sphere's plasmon needs ε₁ near −3.5 and a small ε₂.", "From 2.07 eV to 2.40 eV, ε₁ is negative for one polarisation and positive for another. But to count as hyperbolic it has to be larger in size than ε₂ in both, and no such range is 0.05 eV wide. Within that stretch it comes nearest at 2.22 eV, where ε is 11 + 39i across c and −15 + 52i along c.", "The remaining notes are on the crystal's structure and ground state.", "Learned potentials relaxed some other structures of this formula and put them higher, and DFT didn't calculate them, so one may still be lower."]}, "run_times": {"this_property": ["r²SCAN single point with independent-particle optics (5 atoms, 900 k-points, 66 bands, k·p interpolation between the k-points): 41 s on 4 vCPUs (AMD EPYC)."]}}